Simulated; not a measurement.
{"formula": "Ag2PdCl4", "space_group": "Cmce", "property": "electronic permittivity and Born charges", "method": {"name": "HSE06 perturbation theory, with the ions held, on the structure from r²SCAN", "program": "dft", "known_error": "In our tests of HSE06 on 19 crystals without moments, the electronic permittivity was typically 2% from the measured one, and at worst 35% too low."}, "notes": ["The indices and the reflectance, at normal incidence, hold well below the gap and above the vibrations, and the polarisability is by Clausius and Mossotti's relation. A single permittivity is a mean over directions, and the single index and the reflectance follow from the mean electronic permittivity. The principal indices are listed lowest first, and the birefringence is their spread.", "Tensors have x along a and y in the plane of a and b, and a Born tensor is that of the atom at its site's listed position, with a row for each direction of the field. An element's sites are numbered in the structure's order.", "The structure's stability wasn't tested in HSE06.", "The remaining notes are on the crystal's structure and ground state.", "r²SCAN puts Cu's and Ag's filled d levels too high, so such a compound's gap is typically 1 to 2 eV too narrow, and can close."], "caution": "Some of these results are doubtful; see the notes after them.", "values": {"electronic_permittivity": 4.02, "refractive_index": 2.0, "principal_refractive_indices": [1.985, 1.994, 2.033], "birefringence": 0.049, "reflectance_below_the_gap": 0.112, "electronic_polarisability_Å3_per_formula_unit": 19.8, "electronic_permittivity_tensor": [[4.13, 0, 0], [0, 3.94, 0], [0, 0, 3.98]], "born_charges_e": [{"site": "Ag", "mean": 1.4, "tensor": [[1.4, 0, -0.04], [0, 1.41, 0], [-0.23, 0, 1.4]]}, {"site": "Pd", "mean": 1.03, "tensor": [[1.29, 0, 0], [0, 0.85, -0.86], [0, -0.74, 0.95]]}, {"site": "Cl1", "mean": -0.99, "tensor": [[-1.21, 0, 0], [0, -0.88, -0.31], [0, -0.23, -0.89]]}, {"site": "Cl2", "mean": -0.93, "tensor": [[-0.84, 0, 0], [0, -0.96, 0.58], [0, 0.54, -0.98]]}]}, "structure": {"cell": {"a": 10.109, "b": 8.076, "c": 8.1}, "sites": [["Ag", "8e", 0.25, 0.2247, 0.25], ["Pd", "4a", 0, 0, 0], ["Cl", "8d", 0.2295, 0, 0], ["Cl", "8f", 0, 0.1957, 0.7907]], "relaxed_in": "r²SCAN", "starting_structure": "a measured one from the Crystallography Open Database"}, "ground_state": {"method": "r²SCAN", "program": "dft", "energy_above_hull_meV_per_atom": 2, "magnetic_order": "none"}, "notes_on_the_results": {"notes": ["Where the gap without exact exchange is narrow or closed, as it is here, HSE06's electronic permittivity can be far off."]}, "run_times": {"this_property": ["HSE06 single point (14 atoms, 32 k-points): 45 s on 16 vCPUs (Intel Xeon).", "HSE06 DFPT permittivity and Born charges with their ground state (14 atoms, 32 k-points, further k-points of its own for the field's response): 2.1 min on 32 vCPUs (Intel Xeon).", "Together these used 80 vCPU-minutes."]}}